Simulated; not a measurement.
{"formula": "Nb4Rh", "space_group": "Fmmm", "property": "optical response and colour of a metal", "method": {"name": "r²SCAN", "program": "dft", "known_error": "In our tests on 21 metals, its reflectance near 633 nm missed the measured one by 4 percentage points in the median, but by 19 to 28 in copper, TiN and AuAl₂, and in an earlier test by 38 in VN."}, "notes": ["The spectrum is that of independent particles, without local fields or spin–orbit coupling. The free electrons' damping isn't calculated, but taken as 0.1 eV. The transitions between bands are smeared by 0.1 eV, and their lifetimes, which would smooth peaks and dips, are left out.", "A reflectance is a flat surface's at normal incidence, and the colour is that of its mirror reflection in daylight. They and ε are means over polarisations. The film is free-standing and has that mean ε, and the sunlight is AM1.5G. The sphere is far smaller than the wavelength, and a value for a range is a mean over photon energy.", "The lowest plasmon is taken as the first energy at which ε₁ rises through zero with an ε₂ under 2, or under 5 if that zero is sharp. The strongest peak of energy loss can lie far higher. Over 8 eV ε₁ often grazes zero, so the plasmon can be many eV wide, and another zero could have counted. Its energy hasn't been tested against measurement."], "structure": {"cell": {"a": 3.398, "b": 4.489, "c": 22.453}, "sites": [["Nb", "8i", 0, 0, 0.197], ["Nb", "8i", 0, 0, 0.4081], ["Rh", "4a", 0, 0, 0]], "relaxed_in": "r²SCAN", "starting_structure": "a calculated one from the Materials Project"}, "values": {"unscreened_plasma_energy_of_free_electrons_eV": 5.86, "least_unscreened_plasma_energy_over_polarisations_eV": 4.74, "polarisation_of_plasmon_and_onset": "along a", "lowest_plasmon_eV": 10.71, "interband_onset_eV": null, "reflectance_percent": {"450 nm": 55, "550 nm": 59, "633 nm": 65, "650 nm": 67}, "permittivity_at_633_nm": {"ε1": -10, "ε2": 21}, "interband_ε2": {"0.5 eV": 161, "0.75 eV": 98, "1 eV": 61, "1.25 eV": 40, "1.5 eV": 29, "2 eV": 20, "3 eV": 19, "5 eV": 15}, "plasmonic_quality_−ε1/ε2_at_633_nm": 0.49, "colour_CIELAB": {"L*": 82, "a*": 3, "b*": 4, "C*": 5}, "sunlight_absorbed_by_an_opaque_piece_percent": 30, "daylight_through_a_10_nm_film_percent": 21, "width_of_hyperbolic_range_eV": 0.0, "absorption_of_a_small_sphere_in_water_um2_per_um3": {"400 to 700 nm": 13, "700 to 1350 nm": 2.8}, "mean_interband_ε2_from_800_to_2500_nm": 71}, "ground_state": {"method": "r²SCAN", "program": "dft", "energy_above_hull_meV_per_atom": 111, "magnetic_order": "none"}, "notes_on_the_results": {"notes": ["The free electrons' plasma energy is 5.86 eV (6.9 along a, 5.8 along b and 4.7 along c). The plasmon is given for light polarised along a, where the crystal conducts best. With the transitions between bands, the lowest plasmon lies at 10.71 eV, where that polarisation's ε₁ rises through zero and ε₂, with the free electrons' part, is 1.1.", "For light polarised along a, the ε₂ of the transitions between bands is already over 1 at 0.3 eV, the lowest energy that is looked at, so no onset is given. A clear window, in which it stays under 1 just above the plasmon, is looked for only where the plasmon lies under 5 eV.", "At 633 nm, depending on the polarisation, it reflects 64% along a, 66% along b and 66% along c, a contrast of 3 points by the unrounded values.", "The absorption of a small sphere of it in water has no strong, clear peak between 0.5 and 5 eV, but rises to 34 μm² per μm³ by 5 eV. The sphere's plasmon needs ε₁ near −3.5 and a small ε₂.", "From 3.89 eV to 4.29 eV, ε₁ is negative for one polarisation and positive for another, and that is the widest of several such stretches. But to count as hyperbolic it has to be larger in size than ε₂ in both, and no such range is 0.05 eV wide. Within that stretch it comes nearest at 4.08 eV, where ε is −4.0 + 19i along a, −0.96 + 18i along b and 1.6 + 17i along c."]}, "run_times": {"this_property": ["r²SCAN single point with independent-particle optics (5 atoms, 675 k-points, 88 bands, k·p interpolation between the k-points): 69 s on 4 vCPUs (Intel Xeon)."]}}